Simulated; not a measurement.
{"formula": "PbCrReO6", "space_group": "P312", "property": "altermagnetism and spin splitting", "method": {"name": "r²SCAN+U (U = 1 eV on Cr)", "program": "dft", "known_error": "Its classing of a given order agreed with a second analysis for all 137 antiferromagnets in our tests, so it is as sure as the calculated order and structure."}, "notes": ["These values belong to the calculated collinear order, which may well not be the real one, and another order would have others.", "The values leave out spin–orbit coupling.", "The remaining notes are on the crystal's structure and ground state.", "In our tests on oxides, the gap in r²SCAN with a U missed measured ones by 0.5 eV on average, and was about as often too wide as too narrow.", "With spin–orbit coupling a gap in r²SCAN+U is usually too narrow, so it needn't be nearer the real one than the gap without.", "r²SCAN+U can choose the wrong magnetic order, or give one to a crystal that really has none."], "caution": "The crystal's structure or ground state is in some doubt; see the notes after the results.", "values": {"is_altermagnet": false, "largest_spin_moment_within_a_sphere_μB": 2.37}, "structure": {"cell": {"a": 5.157, "c": 5.251}, "sites": [["Pb", "1a", 0, 0, 0], ["Cr", "1d", "1/3", "2/3", 0.5], ["Re", "1f", "2/3", "1/3", 0.5], ["O", "6l", 0.39, 0.0129, 0.7018]], "relaxed_in": "r²SCAN+U (U = 1 eV on Cr)", "starting_structure": "a calculated one from the Alexandria database"}, "ground_state": {"method": "r²SCAN+U", "program": "dft", "energy_above_hull_meV_per_atom": 44, "magnetic_order": "antiferromagnetic"}, "notes_on_the_results": {"notes": ["In the calculated order, spins are opposed in 2/3 of the Cr–Cr pairs at 5.16 Å and in half at 5.25 Å. The real crystal's pattern can be another.", "It isn't an altermagnet, since a translation takes one spin's atoms to the other's, which makes the two spins' bands the same at every k-point. None of the orders that were searched is one.", "The remaining notes are on the crystal's structure and ground state.", "The ground state's band edges weren't searched for again with spin–orbit coupling, so its gap with that may be too wide."]}}